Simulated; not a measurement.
{"formula": "TlGdTe2", "space_group": "R-3m", "property": "surface energy and band edges", "of": {"face": "(1 0 -1 7)", "termination": "half a plane of Tl, with Te at 0.84 Å beneath it as cut"}, "method": {"name": "r²SCAN+rVV10 on a slab, with HSE06 for the band edges that are marked so", "program": "dft", "known_error": "Magnets with a gap are untested, and on ten faces of other crystals ionisation energies were on average 0.8 eV too low in r²SCAN and 0.4 eV off in HSE06, and up to 1.7 and 1.1 too low."}, "notes": ["The slab was started in the crystal's magnetic order, and no other was tried at the face.", "The moments are sizes, for each element's outermost atoms, however deep those lie. Each is within a sphere whose radius is about 0.4 of its atom's shortest bond, so a change in that bond at the face changes the value by that alone.", "The cut leaves half of one plane on each side, and a face that ends in a whole plane can have very different values.", "The cut breaks 9.3 Tl–Te (3.44 Å) and 3.7 Gd–Te (3.11 Å) bonds per nm², for the two new faces together.", "The slab's atoms weren't shaken in DFT, so any distortion that orders the orbitals at the face may have been missed. In our tests with a U on six faces whose ions have a choice of orbitals, shaking lowered two surface energies, by 12 and 23%.", "The slab is bare and stoichiometric. A learned potential (PET-OMat, with Tb for Gd) chose its cut and starting positions, from which r²SCAN+rVV10 relaxed it, with its middle held. A reconstruction may have been missed.", "The remaining notes are on the crystal's structure and ground state.", "Without spin–orbit coupling, a narrow gap in r²SCAN+rVV10 of a compound of Sb, Te, Hg or Tl can be too wide as well as too narrow.", "With spin–orbit coupling a gap in r²SCAN+rVV10 is usually too narrow, so it needn't be nearer the real one than the gap without.", "r²SCAN+rVV10 can choose the wrong magnetic order, or give one to a crystal that really has none."], "structure": {"cell": {"a": 4.447, "c": 24.242}, "sites": [["Tl", "3a", 0, 0, 0], ["Gd", "3b", 0, 0, 0.5], ["Te", "6c", 0, 0, 0.2392]], "relaxed_in": "r²SCAN+rVV10", "starting_structure": "a calculated one from the Materials Project", "slab": {"atoms": 64, "thickness_A": 20.6, "surface_cell": {"a": 8.89, "b": 12.29, "gamma": 100.4}}}, "values": {"surface_energy_J_per_m2": 0.43, "ionisation_energy_eV": 3.99, "electron_affinity_eV": 3.15, "ionisation_energy_hse06_eV": 3.94, "electron_affinity_hse06_eV": 2.95, "gap_at_face_eV": 0.84, "tensile_surface_stress_averaged_over_directions_N_per_m": 0.2, "outer_atoms_move_out_from_slab_middle_A": {"Tl": -0.23}, "moment_within_spheres_of_topmost_atoms_μB": {"Gd": 7.03}, "their_moment_within_spheres_in_the_crystal_μB": {"Gd": 7.03}}, "ground_state": {"method": "r²SCAN+rVV10", "program": "dft", "energy_above_hull_meV_per_atom": 0, "magnetic_order": "antiferromagnetic"}, "notes_on_the_results": {"notes": ["The values leave out spin–orbit coupling, which takes the crystal's gap from 0.84 to 0.73 eV, and can move both band edges."]}, "run_times": {"this_property": ["The learned potential PET-OMat, first guess at the structure, which DFT may not use (8 atoms): 10 s on 4 vCPUs (AMD EPYC).", "The learned potential PET-OMat, screening and relaxations of candidate slabs, 3 runs (at most 96 atoms): from 36 s (1 face) to 2.9 min (13 faces) on 16 vCPUs, summing to 4.2 min.", "r²SCAN+rVV10 relaxation in a fixed cell, 6 runs (spin-polarised, cell with vacuum): from 25 s (16 atoms, 15 k-points, 5 steps) to 4.1 min (64 atoms, 6 k-points, 4 steps) on 16 vCPUs (AMD EPYC), summing to 9.9 min.", "r²SCAN+rVV10 single point, 12 runs (spin-polarised): from 13 s (8 atoms, 132 k-points) to 4.6 min (64 atoms, 12 k-points, cell with vacuum) on 16 vCPUs (AMD EPYC), summing to 13 min.", "r²SCAN+rVV10 single point with band energies, 3 runs (spin-polarised, cell with vacuum): from 84 s (24 atoms, 28 k-points, bands at 26 k-points) to 8.0 min (64 atoms, 12 k-points, bands at 17 k-points) on 16 vCPUs (AMD EPYC), summing to 11 min.", "r²SCAN+rVV10 single point with band energies, 2 runs (8 atoms, bands at 1 k-point, spin-polarised): 16 s (30 k-points) and 27 s (80 k-points) on 4 vCPUs (AMD EPYC).", "HSE06 single point with band energies, 2 runs (8 atoms, 30 k-points, bands at 4 k-points, spin-polarised): 45 to 47 s each on 16 vCPUs (AMD EPYC).", "PBEsol+U single point, 2 runs (8 atoms, 12 k-points, spin-polarised): 7 to 8 s each on 4 vCPUs (AMD EPYC).", "PBEsol+U search for the lowest filling of the orbitals (8 atoms, 12 k-points, spin-polarised, light settings): 4 s on 4 vCPUs (AMD EPYC).", "HSE06 single point, 3 runs (spin-polarised, cell with vacuum): from 2.5 min (16 atoms, 12 k-points) to 8.4 min (48 atoms, 4 k-points) on 16 vCPUs (AMD EPYC), summing to 14 min.", "Together these used 15 vCPU-hours.", "These runs were for 3 cuts of its faces together."]}}